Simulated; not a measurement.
{"formula": "BiCdO2Cl", "space_group": "P2_1/m", "property": "the gap and the moments in a hybrid functional", "method": {"name": "a hybrid functional, starting from the crystal as relaxed in r²SCAN+rVV10", "program": "dft", "settings": {"hybrid": "r2SCANh"}, "run_in": "r²SCANh", "as_run": ["The DFT code calculated the crystal as relaxed in r²SCAN+rVV10, with no atom moved, in r²SCANh, which has 10% exact exchange at every range, with the rest of exchange and correlation from r²SCAN."], "in_general": "Bands and any moments are made self-consistent in the hybrid from the ground state's magnetic order, with atoms held and without spin–orbit coupling. The less a crystal screens, the more exact exchange it needs. In our tests against 125 nonmagnetic solids' measured gaps, HSE06 was mostly nearer where PBE0 gave under 5 eV, which averaged 0.5 too wide. PBE0 was nearer above. Beyond 6.5 eV both fell short. The DFT code gives the levels and the moments, and our own scripts find the band edges among them.", "caveats": ["Spin–orbit coupling, which is left out, may narrow this gap. In our tests on 266 insulators with bismuth, pooled over methods from PBE and r²SCAN to hybrids and G₀W₀, it took 0.45 eV off the gap in the median, and up to 1.7."]}, "notes": ["The DFT code calculated the crystal as relaxed in r²SCAN+rVV10, with no atom moved, in r²SCANh, which has 10% exact exchange at every range, with the rest of exchange and correlation from r²SCAN."], "structure": {"cell": {"a": 6.035, "b": 4.132, "c": 7.586, "beta": 101.66}, "sites": [["Bi", "2e", 0.193, 0.25, 0.406], ["Cd", "2e", 0.1616, 0.25, 0.9083], ["O", "2e", 0.956, 0.25, 0.5921], ["O", "2e", 0.9876, 0.25, 0.1467], ["Cl", "2e", 0.5448, 0.25, 0.8171]], "relaxed_in": "r²SCAN+rVV10", "starting_structure": "a measured one from the Crystallography Open Database"}, "values": {"band_gap_by_r²SCANh_in_eV": 4.18}, "notes_on_the_results": {"notes": ["Band gap (r²SCANh): 4.18 eV, indirect, from a point near k = (0.19, 0, 0.23) to the zone-boundary point k = (0, 0, 0.5). At their nearest, the two edges' k-points lie 0.28 Å⁻¹ apart. The least direct gap is 4.29 eV, at the zone-boundary point k = (0, 0, 0.5). Spin–orbit coupling, which is left out, may narrow this gap. In our tests on 266 insulators with bismuth, pooled over methods from PBE and r²SCAN to hybrids and G₀W₀, it took 0.45 eV off the gap in the median, and up to 1.7. r²SCAN+rVV10's own gap is 3.47 eV, and its least direct gap is 3.57 eV. Here k is in the reciprocal axes of the conventional cell."]}, "run_times": {"this_calculation": ["r²SCANh single point with band energies (10 atoms, 45 k-points, bands at 11 k-points): 24 s on 16 vCPUs (Intel Xeon)."]}}